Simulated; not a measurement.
{"formula": "Na2ScInI6", "space_group": "R3", "property": "electric field gradients and quadrupole couplings", "method": {"name": "r²SCAN+rVV10", "program": "dft", "known_error": "In our tests on 74 crystals, 83 quadrupole couplings of various elements lay typically 10% from the measured ones, and within 25% four times in five, though small ones can be far off."}, "notes": ["The gradients are for atoms at rest. Vzz is the tensor's principal value of largest size. A coupling is the size of eQVzz/h, for the isotope's tabulated quadrupole moment Q (Stone, IAEA, INDC(NDS)-0833, 2021). A site's number counts its element's sites in the structure's order.", "Spin–orbit coupling is left out, which can move the gradients at and beside In and I. In our tests it moved some heavy elements' by next to nothing, and Bi's in Bi₂Se₃ by over half.", "The remaining notes are on the crystal's structure and ground state.", "The gap of a halide in r²SCAN+rVV10 is typically 25 to 35% too narrow, by our tests."], "structure": {"cell": {"a": 7.81, "c": 21.651}, "sites": [["Na", "3a", 0, 0, 0], ["Na", "3a", 0, 0, 0.4845], ["Sc", "3a", 0, 0, 0.6699], ["In", "3a", 0, 0, 0.181], ["I", "9b", 0.0008, 0.3072, 0.7444], ["I", "9b", 0.023, 0.7146, 0.5885]], "relaxed_in": "r²SCAN+rVV10", "starting_structure": "a calculated one from the Alexandria database"}, "values": {"sites": {"Na1": {"Vzz_1e21_V_per_m2": 0.131, "asymmetry": 0.0, "isotope": "23Na", "quadrupole_coupling_size_MHz": 0.33, "highest_NQR_line_MHz": 0.165}, "Na2": {"Vzz_1e21_V_per_m2": -0.078, "asymmetry": 0.0, "isotope": "23Na", "quadrupole_coupling_size_MHz": 0.195, "highest_NQR_line_MHz": 0.097}, "Sc": {"Vzz_1e21_V_per_m2": -0.011, "asymmetry": 0.0, "isotope": "45Sc", "quadrupole_coupling_size_MHz": 0.056, "highest_NQR_line_MHz": 0.012}, "In": {"Vzz_1e21_V_per_m2": 0.28, "asymmetry": 0.0, "isotope": "115In", "quadrupole_coupling_size_MHz": 5.15, "highest_NQR_line_MHz": 0.858}, "I1": {"Vzz_1e21_V_per_m2": 21.0, "asymmetry": 0.52, "Vzz_axis": "towards a neighbouring Sc", "isotope": "127I", "quadrupole_coupling_size_MHz": 349, "highest_NQR_line_MHz": 100.0}, "I2": {"Vzz_1e21_V_per_m2": 19.4, "asymmetry": 0.45, "Vzz_axis": "at 14° to its shortest bond (to Sc)", "isotope": "127I", "quadrupole_coupling_size_MHz": 323, "highest_NQR_line_MHz": 93.3}}}, "ground_state": {"method": "r²SCAN+rVV10", "program": "dft", "energy_above_hull_meV_per_atom": 51, "magnetic_order": "none"}, "notes_on_the_results": {"notes": ["By Löwdin's projections, I1's p orbital along the axis of Vzz holds 1.72 electrons, and the two across it 1.88 each on average; I2's p orbital along the axis of Vzz holds 1.70 electrons, and the two across it 1.86 each on average. These counts move charge from anions to cations, so they compare only between sites with like neighbours, and to about 0.03 electron. In our tests an imbalance of under 0.2 electron followed the gradient poorly."]}, "run_times": {"this_property": ["r²SCAN+rVV10 single point with electric field gradients (10 atoms, 100 k-points): 69 s on 4 vCPUs (Intel Xeon).", "r²SCAN+rVV10 single point (10 atoms, 100 k-points): 89 s on 4 vCPUs (Intel Xeon).", "Together these used 11 vCPU-minutes."]}}